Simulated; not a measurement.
{"formula": "GeSi2As3", "space_group": "C2/m", "property": "point defect", "of": {"defect": "C on As's site", "site": ["As", "4i", 0.3344, 0, 0.3269]}, "method": {"name": "r²SCAN+rVV10 supercell at one k-point, searched from several starting structures in PBEsol, corrected for its size, and set against HSE06's band edges", "program": "VASP 6.6.1, with our DFT code for the band edges and the permittivity, and pydefect 0.10.1 for the correction", "known_error": "Twenty-four acceptors' levels were 0.26 eV from measured ones on average, and mostly too deep; formation energies were 0.5 eV off for Schottky and Frenkel pairs, nearly all in halides, and a like calculation of neutral oxygen vacancies was 0.8 eV off."}, "caution": "Some of these results are doubtful; see the notes after them.", "structure": {"cell": {"a": 16.132, "b": 3.707, "c": 9.63, "beta": 105.05}, "sites": [["Ge", "4i", 0.0682, 0, 0.0923], ["Si", "4i", 0.262, 0, 0.7066], ["Si", "4i", 0.3683, 0, 0.582], ["As", "4i", 0.0388, 0, 0.3325], ["As", "4i", 0.3344, 0, 0.3269], ["As", "4i", 0.3426, 0, 0.9507]], "relaxed_in": "r²SCAN+rVV10", "starting_structure": "a calculated one from the Open Quantum Materials Database"}, "values": {"host_band_gap_eV": 1.25, "stable_charges": [0, -1], "transition_levels": [{"charges": "0/-1", "above_valence_band_eV": 0.26, "below_conduction_band_eV": 0.99, "kind": "probably a shallow acceptor"}], "formation_energy_with_fermi_level_at_valence_band_top_eV": {"0": 2.37, "-1": 2.63}, "formation_energy_with_fermi_level_in_mid_gap_eV": 2.0, "growth_for_these_energies": {"favours_the_defect": "most", "chemical_potentials_from_elements_at_0_K_eV": {"C": -0.5, "As": -0.08}, "in_equilibrium_with": ["solid GeAs from the Materials Project", "solid SiC from the Materials Project"]}, "unpaired_electrons": {"0": 1, "-1": 0}}, "ground_state": {"method": "r²SCAN+rVV10", "program": "our DFT code", "energy_above_hull_meV_per_atom": 0, "magnetic_order": "none"}, "notes_on_the_results": {"notes": ["Charges from +1 to −1 were calculated, in a supercell of 48 atoms whose images lie 9.8 Å apart. There, at one mean-value k-point, away from Γ, VASP relaxed ten defect structures with PBEsol, and then, with r²SCAN+rVV10, the best at each charge that the defect held. A relaxation stops, often at its first step in the second functional, once it is predicted to gain under 4 meV more in the first or 8 meV in the second, and that gain is counted. One that runs out of steps may have up to 50 meV left. The size correction (after Kumagai and Oba) uses a static permittivity of 8.8 to 12.5 by axis. Of three sites it is on the one that is lowest at a charge of −1, by 0.60 and 0.76 eV in PBEsol. Its other charges were started only there, and on another site its levels may differ.", "Aligned by the mean electrostatic potential, HSE06's valence-band top lies 0.15 eV below r²SCAN+rVV10's, and its conduction-band bottom 0.21 eV above r²SCAN+rVV10's, whose gap is 0.90 eV with the supercell's settings. Unless it is said below, a deep level stays put while those edges move, so its depth changes by that edge's shift.", "At a charge of 0 the hole has a wide orbital made of the band's own states, so that hole's energy is counted from the valence-band top, and moves with it from r²SCAN to HSE06.", "At a charge of −1, it has 3 Si at 1.84 Å, where As had 3 Si at 2.38 Å, and lies 0.8 Å off the site. At a charge of 0, with one unpaired electron and 39% of the atoms' spin on one C, it has 3 Si at 1.85 Å, where As had 3 Si at 2.38 Å, and lies 0.9 Å off the site.", "The following capture's numbers are only for information, and aren't settled, since a carrier has a wide orbital, which so small a cell confines. At a charge of 0 the defect can capture an electron from the conduction-band bottom, which frees 0.99 eV. The atoms then move, by 1.0 amu^½ Å in mass-weighted distance, and give 0.09 eV to phonons, so the emission peaks at 0.90 eV. They relax too little within the cell for the phonons' energy to be told from noise, but by a classical estimate the band is 0.16 eV wide at half its height at 300 K. As it came, that energy is 47 meV, for a Huang–Rhys factor of 2.0, which is only for information. The two states' parabolas cross 2.2 eV up, which is the classical barrier to capture without light. Any error in HSE06's gap passes into these energies.", "With the Fermi level at the valence-band top, the formation energy is 2.60 eV at a charge of +1. By these runs that charge is never stable, and in a larger cell the defect may not keep it.", "The level (0/−1) is probably shallow, since nearly all of its depth is the correction for the cell's size. Only the nearest neighbours are listed, so longer bonds may be left out.", "The remaining notes are on the crystal's structure and ground state.", "At its size, the gap in r²SCAN+rVV10 is typically 20 to 40% too narrow, by our tests, and can be under half the real one."]}, "run_times": {"this_property": ["Our DFT code, r²SCAN single point, 2 runs (12 atoms): 7 s (36 k-points) and 13 s (144 k-points) on 4 vCPUs (AMD EPYC).", "Our DFT code, r²SCAN single point with band energies (12 atoms, 36 k-points, bands at 90 k-points): 5 s on 16 vCPUs (AMD EPYC).", "Our DFT code, r²SCAN single point with band energies, 2 runs (12 atoms, 36 k-points): 13 s (bands at 32 k-points) and 16 s (bands at 45 k-points) on 4 vCPUs (AMD EPYC).", "Our DFT code, HSE06 single point with band energies (12 atoms, 60 k-points, bands at 4 k-points): 2.5 min on 16 vCPUs (AMD EPYC).", "Our DFT code, r²SCAN single point with band energies (12 atoms, 81 k-points, bands at 4 k-points): 12 s on 4 vCPUs (AMD EPYC).", "Our DFT code, r²SCAN DFPT Γ-point phonons, permittivity and Born charges with their ground state (12 atoms, 96 k-points, further k-points of its own for the field's response): 1.9 min on 16 vCPUs (AMD EPYC).", "pydefect, finite-size charge corrections, 12 runs: 2 to 3 s each on 4 vCPUs, summing to 28 s.", "Its runs, timed or not, include those on the perfect crystal, and any on an element, but not those behind its hull of competing phases."]}}